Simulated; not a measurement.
{"material": "amorphous SiO₂/largely crystalline HfO₂ with an oxide layer of 50% Ce and 50% Gd, at 10.9×10¹⁴ cations/cm²", "family": "thinner and thicker dipole layers between amorphous silica and largely crystalline hafnia", "design": {"dopant": "Ce", "codopant": "Gd", "share": 50, "cations": 12}, "added_cations_1e14_per_cm2": {"Ce": 5.44, "Gd": 5.44}, "method": "Learned potentials made this structure. NEP89 quenched the two films, and PET-MAD relaxed them, and then, with every mass set to 25 u, melted the middle of the stack at 5000 K, held it at 3200 K for 4.5 ps, cooled it to 1400 K in 9 ps and then to 100 K, and relaxed it. r²SCAN in VASP at 420 eV (PAW, Γ point, dipole correction) then relaxed it for up to 12 steps, towards 0.12 eV/Å. Atoms tagged 0 stayed where the potentials put them, and those tagged 2 moved as one body. A threshold shift is the vacuum step of a blank, which is the same stack with a layer of HfO₂, less this stack's. The learned potential is poor for open 4f shells, so it melted Y in place of Gd, and only the DFT relaxation tells the two apart. There Gd is trivalent, with its 4f electrons held in the core, so their levels are left out of the gap. Our DFT code has no PAW file of Eu, Gd or Yb with 4f in the core, so VASP calculated these cells. The undoped ones are our DFT code's. The blank's layer has as many cations as this one. What HSE06 adds to the blank is taken from a blank with eight. No cell was tested for whether bonds still join the silica to the hafnia.", "check_against_measurements": "At this dose the method failed its check. With La, Al and Y, mean shifts from the blank were 0.37 V off, where predicting no shift gives 0.29, though the three came out in the measured order. From the stack with no layer, which wasn't the check's zero, they were 0.20 V off. The measured values were interpolated or scaled from other doses, and the other elements and quantities are unchecked at this one. No measured shift was compared for Ce. Measured with Gd alone, in other stacks: about −0.35 V from a cap of unknown dose, though +0.11 V without the gate's silicon overlayer (Caraveo-Frescas et al., Applied Physics Letters, 2012).", "limits": "There is no silicon channel, gate metal or fixed charge, and the layer was put at the interface by hand. The potentials have no explicit long-range electrostatics. PET-MAD's energies favour large dipoles more than r²SCAN's do, so it probably exaggerates differences between layers. The slab's free faces can set its gap. The melt's height is fixed by an assumed volume for each oxide, which the added thickness mostly repeats.", "note": "This is one small glass. Its step scatters from glass to glass by 0.6 to 1.2 V, depending on the layer, so only the mean of many is a prediction. A state's shares are of its weight inside VASP's PAW spheres, and another division would give other shares.", "zero_of_the_shifts": "The blank only adds HfO₂ to HfO₂, which should shift nothing, yet its vacuum step lies 0.41 ± 0.05 V from that of the stack with no layer, for an unknown cause. So the zero of these shifts is unsure by about that much, and those from the blank were mostly more negative than the measured ones.", "threshold_shift_of_all_cells_V": {"mean": -0.702, "standard_error": 0.07, "cells": 125, "mean_from_the_stack_with_no_layer": -0.285}, "r2SCAN": {"vacuum_step_hafnia_less_silica_eV": -1.111, "slab_gap_eV": 1.29, "highest_filled_state_shares": {"O": 0.95, "Si": 0.0, "Hf": 0.05, "Ce": 0.0, "Gd": 0.0}, "lowest_empty_state_shares": {"O": 0.01, "Si": 0.0, "Hf": 0.0, "Ce": 0.99, "Gd": 0.0}, "threshold_shift_V": -0.82, "largest_force_left_eV_per_angstrom": 0.825, "dopants": {"Ce": {"effective_coordination_number": 5.1, "oxygen_bond_angstrom": 2.249, "share_of_its_oxygens_on_Si": 0.62, "share_of_its_oxygens_on_Hf": 0.28}, "Gd": {"effective_coordination_number": 5.15, "oxygen_bond_angstrom": 2.284, "share_of_its_oxygens_on_Si": 0.57, "share_of_its_oxygens_on_Hf": 0.4}}, "Si_O_Si_bridges": 33, "oxygens_on_one_Si": 30, "O_O_bonds": 0}, "structure_from_the_learned_potentials": {"cell_angstrom": [10.5, 10.5, 31.0], "elements": "O O O Si O Si O Si O O O Si Si O Si O Si O O Si O O O Si Si O O O Si Si O Si O Si O Si O Si O Si O O Si O Si O O O O Si O O O O O O O O O O Si O Si O Si O O O O O Si O O O O O Hf O Hf Hf Hf Hf O O O O Hf O O Hf O O Hf O O Hf O O Hf O O O Hf O O O O Hf O Hf Hf O O O Hf O Hf O Hf O Hf O O Hf O O O O O O O O O O Hf Hf O Hf O Hf O O Hf O O O Ce O Gd Gd O Gd O O O Ce O O O Ce O Gd O O O Ce O Gd Gd O O O O Ce Ce O O", "tags": "000101100101110000010110110111000110101010011011010010101100001101010001111121112211212122222212221121112121221222111212111222212112112122122112111111111111111111111111111111111", "positions_angstrom": [[5.747, 2.725, 7.708], [1.735, 3.892, 5.739], [0.318, 4.396, 7.886], [6.128, 3.194, 9.201], [6.294, 5.914, 7.568], [0.825, 3.874, 17.501], [9.837, 4.811, 10.24], [0.259, 4.372, 6.258], [9.318, 0.576, 5.478], [3.845, 8.155, 14.7], [5.131, 6.697, 5.472], [2.24, 8.073, 14.328], [0.716, 4.93, 9.4], [2.867, 3.909, 12.793], [8.843, 1.992, 6.138], [10.344, 5.91, 5.855], [7.461, 5.685, 8.67], [9.013, 8.357, 6.118], [1.593, 8.544, 7.842], [6.492, 7.783, 10.815], [6.5, 4.325, 5.517], [5.621, 8.742, 9.801], [1.935, 9.1, 13.095], [5.953, 2.95, 6.119], [1.438, 8.076, 9.422], [5.448, 7.051, 11.847], [3.918, 0.04, 8.704], [1.312, 6.443, 9.355], [1.91, 3.159, 11.662], [4.229, 8.93, 9.041], [9.634, 3.344, 5.648], [9.035, 6.769, 6.32], [1.346, 0.962, 8.51], [4.07, 1.27, 21.79], [2.181, 3.714, 18.444], [6.416, 5.857, 5.939], [0.345, 8.771, 10.34], [2.049, 9.017, 6.359], [6.646, 2.011, 10.192], [10.226, 0.905, 8.541], [7.066, 6.456, 10.008], [4.352, 7.884, 7.811], [3.193, 3.701, 6.467], [1.797, 3.968, 10.211], [9.746, 1.954, 16.085], [0.735, 9.336, 5.502], [2.964, 8.514, 10.017], [7.489, 4.182, 12.289], [9.304, 1.963, 7.707], [6.365, 1.408, 11.75], [8.743, 6.346, 7.892], [9.842, 10.011, 7.814], [3.966, 0.439, 14.077], [4.4, 3.028, 5.554], [7.747, 8.597, 11.36], [3.531, 5.275, 6.948], [5.049, 4.091, 9.967], [9.253, 5.781, 13.956], [7.236, 1.981, 5.803], [2.794, 10.474, 6.466], [9.833, 9.723, 6.214], [7.792, 6.409, 5.364], [8.781, 7.273, 14.376], [0.399, 3.235, 12.332], [3.943, 6.858, 6.575], [9.757, 1.066, 10.098], [7.516, 4.09, 8.987], [9.224, 7.368, 16.007], [2.828, 7.73, 5.761], [3.059, 2.506, 7.59], [2.815, 0.906, 7.819], [5.45, 2.516, 12.542], [0.594, 8.002, 19.934], [2.028, 2.869, 22.095], [9.597, 9.172, 17.949], [4.066, 5.081, 20.094], [0.541, 5.671, 25.205], [9.232, 5.58, 21.737], [7.004, 1.651, 18.286], [9.373, 9.353, 20.049], [2.292, 8.336, 24.101], [7.54, 5.672, 25.205], [9.877, 4.49, 18.147], [1.727, 6.613, 14.05], [7.541, 6.924, 23.622], [5.461, 0.464, 21.483], [9.29, 8.335, 24.104], [3.933, 8.043, 19.979], [7.538, 4.2, 23.818], [5.787, 3.084, 24.108], [0.539, 9.45, 23.818], [9.288, 4.524, 25.633], [7.541, 0.42, 25.211], [7.538, 1.673, 23.63], [9.537, 3.136, 14.977], [0.54, 0.419, 25.212], [5.795, 9.772, 25.633], [2.29, 4.522, 25.635], [0.483, 1.437, 21.538], [0.608, 5.253, 20.186], [7.543, 9.453, 23.814], [7.098, 5.608, 16.602], [7.456, 1.33, 21.537], [7.189, 7.386, 14.298], [5.785, 1.716, 25.584], [0.589, 0.006, 20.085], [2.288, 6.964, 25.573], [9.389, 4.08, 20.349], [5.79, 6.967, 25.575], [4.039, 5.672, 25.204], [2.259, 4.121, 20.536], [4.036, 4.198, 23.815], [9.288, 9.771, 25.636], [9.292, 1.714, 25.584], [10.212, 9.178, 16.071], [5.584, 3.074, 18.497], [4.132, 6.717, 21.5], [2.287, 1.712, 25.586], [5.801, 4.019, 20.353], [5.787, 4.526, 25.63], [2.238, 9.278, 20.188], [5.49, 0.424, 17.949], [3.523, 1.575, 16.303], [2.288, 3.081, 24.11], [0.54, 6.923, 23.62], [4.04, 6.924, 23.62], [2.292, 9.77, 25.631], [2.239, 8.172, 21.985], [9.292, 6.965, 25.577], [9.27, 8.127, 21.848], [5.878, 8.071, 21.905], [0.54, 1.672, 23.628], [2.357, 5.672, 21.864], [5.883, 5.588, 21.699], [9.288, 3.084, 24.109], [0.555, 6.745, 21.542], [4.037, 1.673, 23.628], [5.793, 8.336, 24.101], [7.537, 0.104, 19.67], [4.042, 0.419, 25.211], [4.044, 9.452, 23.817], [9.26, 2.794, 22.0], [7.53, 6.772, 21.465], [0.54, 4.199, 23.818], [2.42, 1.625, 11.517], [1.647, 8.798, 15.746], [3.904, 9.935, 16.327], [9.186, 0.278, 21.635], [9.435, 9.719, 11.719], [4.274, 2.593, 14.458], [1.224, 4.688, 16.188], [3.619, 1.947, 18.385], [7.572, 5.206, 19.781], [7.927, 1.23, 12.227], [2.715, 0.376, 21.533], [8.944, 3.092, 11.12], [10.01, 0.512, 15.428], [5.291, 8.383, 17.118], [7.704, 7.861, 19.65], [8.466, 6.354, 17.894], [6.074, 2.924, 22.021], [5.743, 9.126, 19.3], [3.042, 10.215, 18.537], [8.401, 1.866, 16.982], [0.489, 2.321, 17.063], [3.425, 10.308, 12.154], [5.492, 0.07, 11.695], [5.518, 6.904, 15.41], [0.707, 4.758, 14.13], [9.572, 8.635, 13.913], [7.686, 2.658, 19.977], [0.453, 2.754, 20.092], [3.983, 2.469, 20.622], [7.489, 4.051, 14.657], [5.221, 4.897, 11.985], [6.272, 2.664, 15.343], [5.3, 4.931, 14.175]]}, "structure_after_r2SCAN": {"cell_angstrom": [10.5, 10.5, 31.0], "elements": "O O O Si O Si O Si O O O Si Si O Si O Si O O Si O O O Si Si O O O Si Si O Si O Si O Si O Si O Si O O Si O Si O O O O Si O O O O O O O O O O Si O Si O Si O O O O O Si O O O O O Hf O Hf Hf Hf Hf O O O O Hf O O Hf O O Hf O O Hf O O Hf O O O Hf O O O O Hf O Hf Hf O O O Hf O Hf O Hf O Hf O O Hf O O O O O O O O O O Hf Hf O Hf O Hf O O Hf O O O Ce O Gd Gd O Gd O O O Ce O O O Ce O Gd O O O Ce O Gd Gd O O O O Ce Ce O O", "tags": "000101100101110000010110110111000110101010011011010010101100001101010001111121112211212122222212221121112121221222111212111222212112112122122112111111111111111111111111111111111", "positions_angstrom": [[5.747, 2.725, 7.708], [1.735, 3.892, 5.739], [0.318, 4.396, 7.886], [6.117, 3.211, 9.17], [6.294, 5.914, 7.568], [0.375, 4.541, 16.999], [9.842, 4.909, 10.275], [0.259, 4.372, 6.258], [9.318, 0.576, 5.478], [3.375, 8.563, 13.985], [5.131, 6.697, 5.472], [1.722, 8.544, 13.88], [0.693, 4.95, 9.372], [2.815, 4.172, 12.542], [8.843, 1.992, 6.138], [10.344, 5.91, 5.855], [7.461, 5.685, 8.67], [9.013, 8.357, 6.118], [1.593, 8.544, 7.842], [6.56, 7.882, 10.785], [6.5, 4.325, 5.517], [5.666, 8.804, 9.761], [1.319, 9.8, 12.858], [5.953, 2.95, 6.119], [1.482, 8.041, 9.392], [5.505, 7.25, 11.882], [3.918, 0.04, 8.704], [1.397, 6.415, 9.332], [1.912, 3.223, 11.538], [4.253, 8.939, 9.026], [9.634, 3.344, 5.648], [9.035, 6.769, 6.32], [1.346, 0.962, 8.51], [3.585, 1.931, 21.224], [1.73, 4.457, 17.929], [6.416, 5.857, 5.939], [0.358, 8.739, 10.243], [2.049, 9.017, 6.359], [6.61, 2.038, 10.165], [10.226, 0.905, 8.541], [6.984, 6.45, 10.009], [4.352, 7.884, 7.811], [3.193, 3.701, 6.467], [1.768, 3.922, 10.064], [9.488, 2.418, 15.691], [0.735, 9.336, 5.502], [3.0, 8.488, 10.016], [7.367, 4.328, 12.159], [9.304, 1.963, 7.707], [6.33, 1.511, 11.737], [8.743, 6.346, 7.892], [9.842, 10.011, 7.814], [4.056, 0.636, 13.928], [4.4, 3.028, 5.554], [7.865, 8.642, 11.256], [3.531, 5.275, 6.948], [4.987, 4.121, 9.834], [8.731, 6.199, 13.637], [7.236, 1.981, 5.803], [2.794, 10.474, 6.466], [9.833, 9.723, 6.214], [7.792, 6.409, 5.364], [8.401, 7.688, 14.157], [0.397, 3.227, 12.193], [3.943, 6.858, 6.575], [9.768, 1.115, 10.088], [7.516, 4.09, 8.987], [8.991, 7.69, 15.741], [2.828, 7.73, 5.761], [3.059, 2.506, 7.59], [2.815, 0.906, 7.819], [5.457, 2.673, 12.483], [0.087, 8.61, 19.385], [1.507, 3.498, 21.516], [9.045, 9.693, 17.494], [3.564, 5.734, 19.552], [0.045, 6.316, 24.609], [8.713, 6.194, 21.126], [6.41, 2.322, 17.576], [8.854, 10.01, 19.554], [1.796, 8.981, 23.505], [7.044, 6.317, 24.609], [9.388, 5.089, 17.591], [1.18, 7.15, 13.373], [7.046, 7.569, 23.026], [4.962, 1.106, 20.853], [8.794, 8.98, 23.508], [3.395, 8.658, 19.452], [7.043, 4.845, 23.222], [5.291, 3.729, 23.511], [0.044, 10.096, 23.222], [8.793, 5.169, 25.037], [7.046, 1.065, 24.615], [7.042, 2.318, 23.034], [9.269, 3.492, 14.456], [0.044, 1.064, 24.616], [5.299, 10.418, 25.037], [1.794, 5.167, 25.039], [-0.008, 2.072, 20.965], [0.092, 5.861, 19.64], [7.047, 10.098, 23.218], [6.728, 6.046, 16.106], [6.986, 1.995, 20.913], [6.867, 8.164, 14.18], [5.289, 2.361, 24.988], [0.086, 0.614, 19.56], [1.792, 7.609, 24.977], [8.894, 4.663, 19.761], [5.294, 7.612, 24.979], [3.543, 6.317, 24.607], [1.774, 4.777, 19.988], [3.541, 4.844, 23.219], [8.792, 10.416, 25.04], [8.796, 2.359, 24.988], [9.888, 9.589, 15.744], [4.984, 3.665, 17.979], [3.618, 7.327, 20.933], [1.792, 2.357, 24.99], [5.258, 4.616, 19.784], [5.292, 5.171, 25.033], [1.706, 9.864, 19.672], [4.96, 0.98, 17.46], [2.848, 1.962, 15.8], [1.792, 3.726, 23.514], [0.044, 7.568, 23.024], [3.544, 7.569, 23.024], [1.797, 10.415, 25.035], [1.72, 8.803, 21.429], [8.797, 7.61, 24.981], [8.776, 8.752, 21.301], [5.38, 8.717, 21.296], [0.044, 2.317, 23.032], [1.849, 6.319, 21.304], [5.385, 6.214, 21.116], [8.792, 3.729, 23.513], [0.037, 7.358, 20.974], [3.541, 2.318, 23.032], [5.297, 8.981, 23.505], [7.091, 0.757, 19.122], [3.546, 1.064, 24.615], [3.549, 10.097, 23.221], [8.757, 3.427, 21.393], [7.03, 7.367, 20.943], [0.044, 4.844, 23.222], [2.556, 1.741, 11.498], [1.302, 9.075, 15.431], [3.479, 10.317, 15.98], [8.697, 0.933, 21.101], [9.623, 9.833, 11.634], [3.96, 2.887, 14.154], [0.736, 5.319, 15.653], [2.981, 2.499, 17.854], [7.066, 5.835, 19.2], [7.89, 1.399, 12.219], [2.25, 1.023, 20.918], [8.902, 3.128, 11.109], [9.809, 0.943, 15.159], [4.824, 8.787, 16.63], [7.215, 8.481, 19.171], [7.954, 6.979, 17.496], [5.596, 3.543, 21.436], [5.285, 9.8, 18.99], [2.462, 10.746, 17.992], [8.113, 2.512, 16.537], [0.199, 2.934, 16.634], [3.409, 10.328, 12.102], [5.481, 0.155, 11.69], [5.093, 7.307, 14.866], [0.287, 5.22, 13.59], [9.313, 9.007, 13.774], [7.159, 3.309, 19.331], [-0.033, 3.356, 19.495], [3.489, 3.17, 20.11], [7.2, 4.306, 14.586], [5.246, 5.068, 11.738], [5.79, 3.036, 15.524], [5.157, 5.174, 13.91]]}, "run_times": ["melt and quench of 2 cells with the learned potential PET-MAD, 64 runs (177 atoms): 2,506 to 5,642 s each on 4 vCPUs (AMD EPYC, Intel Xeon).", "r²SCAN relaxation in VASP, 128 runs (177 atoms): 2,319 to 20,330 s each on 16 vCPUs (AMD EPYC, Intel Xeon).", "HSE06 single point in VASP, 4 runs (177 atoms): 1,984 to 5,320 s each on 16 vCPUs (AMD EPYC)."]}